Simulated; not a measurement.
{"formula": "NaZn2(HPO4)(PO4)", "space_group": "P-1", "property": "Seebeck coefficient against doping and temperature", "of": {"carriers": "electrons"}, "method": {"name": "Boltzmann equation at a constant relaxation time, on HSE06's bands with spin–orbit coupling, as our own script fitted them to its levels and r²SCAN's", "program": "The DFT code and BoltzTraP2 26.3.1", "known_error": "In our only tests with gaps over 1 eV in r²SCAN, on three oxides and TiCoSb, whose gaps reach 2.2 eV, it fell short of all 14 measured coefficients, typically by a third. Our checks add no k-points between the lines that a note describes, so a value can occasionally be off by several times what they show, above all where many bands cross near an edge, as in a supercell."}, "notes": ["Each mass is that of one parabolic band with as many electrons and the same conductivity or Seebeck coefficient.", "The values without an axis are for grains of all orientations side by side. In so low a symmetry the axes are the conductivity's principal ones, which are found anew at each doping and temperature.", "While one sign of carrier conducts, the coefficient depends on how the relaxation time changes with energy, and not on its length. The second set of values has scattering in proportion to the density of states, which in doped crystals missed measurements by more, nearly always falling short, and sometimes had the wrong sign.", "The highest power factor is sought among the dopings of 10¹⁷ to 10²¹ per cm³ that give the coefficient the carriers' own sign, and leave the Fermi level within 0.5 eV of the gap.", "Doping only moves the Fermi level in the static crystal's bands, which is crude at 10²¹ per cm³. Phonon drag and polarons are left out, and whether the crystal can be so doped or so heated isn't calculated.", "The remaining notes are on the crystal's structure and ground state.", "The gap in r²SCAN is typically 20 to 30% too narrow, by our tests."], "caution": "Some of these results are doubtful; see the notes after them.", "values": {"net_doping_per_cm3": [1e+18, 1e+19, 1e+20, 1e+21], "seebeck_coefficient_microvolt_per_K": {"300 K": [-406, -215, -70, null], "600 K": [-496, -301, -126, null], "900 K": [-550, -353, -168, null]}, "seebeck_coefficient_with_scattering_by_density_of_states_microvolt_per_K": {"300 K": [-362, -175, -46, null], "600 K": [-450, -256, -90, null], "900 K": [-501, -305, -126, null]}, "seebeck_coefficient_by_axis_microvolt_per_K": {"best conducting": {"300 K": [-406, -215, -70, null], "600 K": [-497, -301, -127, null], "900 K": [-551, -354, -170, null]}, "second": {"300 K": [-406, -215, -70, null], "600 K": [-497, -301, -127, null], "900 K": [-551, -354, -169, null]}, "third": {"300 K": [-406, -215, -69, null], "600 K": [-496, -300, -125, null], "900 K": [-547, -350, -165, null]}}, "conductivity_over_relaxation_time_1e18_per_ohm_m_s": {"300 K": [0.055, 0.54, 5.3, null], "600 K": [0.053, 0.53, 5.2, null], "900 K": [0.052, 0.52, 5.1, null]}, "conductivity_over_relaxation_time_by_axis_1e18_per_ohm_m_s": {"best conducting": {"300 K": [0.057, 0.56, 5.5, null], "600 K": [0.055, 0.55, 5.4, null], "900 K": [0.054, 0.54, 5.3, null]}, "second": {"300 K": [0.055, 0.55, 5.4, null], "600 K": [0.054, 0.54, 5.3, null], "900 K": [0.053, 0.53, 5.2, null]}, "third": {"300 K": [0.052, 0.52, 5.0, null], "600 K": [0.051, 0.5, 4.9, null], "900 K": [0.049, 0.49, 4.8, null]}}, "fermi_level_above_the_conduction_band_bottom_eV": {"300 K": [-0.06, 0.01, 0.15, null], "600 K": [-0.17, -0.04, 0.13, null], "900 K": [-0.3, -0.12, 0.11, null]}, "conductivity_mass_in_electron_masses": {"300 K": [0.52, 0.52, 0.54, null], "600 K": [0.53, 0.53, 0.54, null], "900 K": [0.54, 0.54, 0.55, null]}, "seebeck_mass_in_electron_masses": {"300 K": [0.51, 0.51, 0.51, null], "600 K": [0.51, 0.51, 0.52, null], "900 K": [0.52, 0.52, 0.52, null]}, "highest_power_factor_over_relaxation_time_1e10_W_per_m_K2_s": {"300 K": 3.0, "600 K": 8.3, "900 K": 15}, "doping_at_that_power_factor_per_cm3": {"300 K": 3e+19, "600 K": 9e+19, "900 K": 2e+20}, "seebeck_coefficient_at_that_power_factor_microvolt_per_K": {"300 K": -129, "600 K": -131, "900 K": -134}, "gap_of_these_bands_eV": 6.06}, "structure": {"cell": {"a": 5.107, "b": 8.599, "c": 8.774, "alpha": 96.76, "beta": 100.57, "gamma": 106.01}, "sites": [["Na", "2i", 0.0881, 0.3126, 0.3073], ["Zn", "2i", 0.1729, 0.8826, 0.1071], ["Zn", "2i", 0.2759, 0.3874, 0.7386], ["H", "2i", 0.4164, 0.9292, 0.6244], ["P", "2i", 0.3436, 0.7436, 0.4194], ["P", "2i", 0.408, 0.25, 0.06], ["O", "2i", 0.0896, 0.5937, 0.3469], ["O", "2i", 0.2244, 0.1153, 0.1297], ["O", "2i", 0.2258, 0.2376, 0.8911], ["O", "2i", 0.2941, 0.814, 0.5834], ["O", "2i", 0.3078, 0.7719, 0.9487], ["O", "2i", 0.368, 0.8804, 0.3205], ["O", "2i", 0.3881, 0.3049, 0.551], ["O", "2i", 0.4394, 0.4133, 0.1619]], "relaxed_in": "r²SCAN", "starting_structure": "a measured one from the Crystallography Open Database"}, "ground_state": {"method": "r²SCAN", "program": "dft", "energy_above_hull_meV_per_atom": 0, "magnetic_order": "none"}, "notes_on_the_results": {"notes": ["The bands are r²SCAN's, corrected by a fit to HSE06's own levels at 38 k-points. Near the edges the fit misses a point that is left out of it by about 3 meV, on average.", "The bands have a gap of 6.06 eV, against a gap of 4.73 eV in r²SCAN with spin–orbit coupling.", "Within 0.3 eV of their bottom, the conduction bands have minima at Γ (one valley).", "The sums count the calculated bands' states within 1.2 eV of the band edges, with BoltzTraP2's limit on the Fermi function's argument (fd._FD_XMAX) set to 60. For the second set, our script finds the mean squared velocity at each energy in bins of 0.005 meV, on up to eight randomly shifted k-meshes.", "BoltzTraP2 interpolated the bands from 470 k-points that symmetry leaves distinct, and misses further points near the edges by about 2 meV. The crystal's lattice planes lie up to 8.5 Å apart, so each k-point near a band edge was put on a line of 12 across the zone, at right angles to those planes. As a check, the sums were repeated with lines of half as many, and with a Fourier series that is smoother from one line to the next, each time with other random shifts. That changes the given tables of Seebeck coefficients and conductivities by 1% or less, with a coefficient's size taken as at least 86 μV/K and at most 500.", "A null Seebeck coefficient at one doping is where the Fermi level would lie over 0.5 eV beyond the gap, which wasn't calculated."]}, "run_times": {"this_property": ["r²SCAN+SOC single point with band energies, 5 runs (28 atoms, 36 k-points): from 20 s (bands at 7 k-points) to 58 s (bands at 64 k-points) on 16 vCPUs, summing to 3.0 min.", "Gaussian-process model of a hybrid's correction to the bands, 3 runs: 1 to 2 s each on 4 vCPUs (Intel Xeon), summing to 4 s.", "HSE06+SOC single point with band energies, 3 runs (28 atoms, 12 k-points, light settings): from 65 s (bands at 9 k-points) to 93 s (bands at 12 k-points) on 32 vCPUs (AMD EPYC), summing to 3.8 min.", "r²SCAN+SOC single point with band energies, 5 runs (28 atoms, 36 k-points): from 81 s (bands at 70 k-points) to 5.7 min (bands at 71 k-points) on 16 vCPUs (Intel Xeon), summing to 17 min.", "BoltzTraP2, band interpolation and Boltzmann transport, 3 runs (28 atoms, 15 bands): from 20 s (257 irreducible k-points) to 26 s (470 irreducible k-points) on 4 vCPUs (AMD EPYC), summing to 69 s.", "BoltzTraP2, band interpolation and search for valleys (28 atoms, 15 bands, 124 irreducible k-points): 4 s on 4 vCPUs (AMD EPYC).", "Together these used 7.4 vCPU-hours."]}}